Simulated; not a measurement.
{"formula": "In2GaBr3", "space_group": "Immm", "property": "refractive index and optical absorption", "method": {"name": "r²SCAN+rVV10 by independent particles, moved to HSE06's gap, without excitons, local fields, phonons or spin–orbit coupling", "program": "dft", "known_error": "In our tests on 54 crystals with direct gaps over 1.2 eV, it missed the refractive index measured below the gap by 3% on average, while Abbe numbers were about a quarter too high, and absorption near the edge was often only half the measured."}, "notes": ["The onsets share the error of HSE06's gap. In our tests on 31 oxides and halides of Zn, Cd, Ga, In, Ge, Sn or Sb, HSE06's gap was nearly always narrower than the measured one, by 0.55 eV on average.", "Coordinates of k are in the reciprocal axes of the conventional cell.", "The remaining notes are on the crystal's structure and ground state.", "The gap of a halide in r²SCAN+rVV10 is typically 25 to 35% too narrow, by our tests."], "caution": "Some of these results are doubtful; see the notes after them.", "values": {"refractive_index_at_long_wavelengths": 2.5, "electronic_permittivity": 6.25, "refractive_index_at_589_nm": 2.8, "refractive_index_at_589_nm_by_polarisation": {"along a": 2.78, "along b": 2.8, "along c": 2.84}, "birefringence_at_long_wavelengths": 0.022, "birefringence_at_589_nm": 0.063, "abbe_number": null, "onset_of_direct_absorption_at_1_per_μm_eV": 1.68, "onset_above_band_gap_eV": 0.11, "onset_of_direct_absorption_at_10_per_μm_eV": 2.77, "direct_absorption_at_589_nm_per_μm": 4.7, "efficiency_of_an_ideal_solar_cell_0.5_μm_thick_by_direct_absorption_percent": 26.8}, "structure": {"cell": {"a": 4.458, "b": 6.435, "c": 13.919}, "sites": [["In", "4i", 0, 0, 0.3316], ["Ga", "2a", 0, 0, 0], ["Br", "2d", 0.5, 0, 0.5], ["Br", "4j", 0.5, 0, 0.1537]], "relaxed_in": "r²SCAN+rVV10", "starting_structure": "a calculated one from the Alexandria database"}, "ground_state": {"method": "r²SCAN+rVV10", "program": "dft", "energy_above_hull_meV_per_atom": 122, "magnetic_order": "none"}, "notes_on_the_results": {"notes": ["Every transition is moved up by 0.40 eV, which makes the least direct gap 1.61 eV, as in HSE06. The band gap in HSE06 is 1.56 eV, and without phonons nothing is absorbed between the two.", "The transition across r²SCAN+rVV10's least direct gap, at the zone-boundary point k = (0.5, 0.5, 0), is allowed: its Kane energy 2|p|²/m is 1.45 eV, as a mean over polarisations (3.2 along a, 1.1 along b and 0.00 along c).", "Some polarisation reaches 1 per μm at 1.63 eV, and at 1.76 eV all of them do, a spread of 0.13 eV. By axis, it is first reached at 1.63 eV along a, 1.71 eV along b and 1.76 eV along c.", "Up to 9 eV, the mean ε₂, smoothed by 0.1 eV, has peaks of 11 at 4.8 eV, 4.3 at 6.8 eV and 3.6 at 8.3 eV.", "Light of 589 nm lies above the direct gap, so the index there is the real part of a complex one, which we haven't tested and which can change fast with the wavelength. The mean index rises by 0.0815 from 656 to 486 nm, for an Abbe number of 22.1, which doesn't count, since the crystal absorbs at or near those wavelengths.", "Sunlight (AM1.5G) offers 26.8 mA/cm² above the band gap of 1.56 eV, of which a film 500 nm thick on a mirror, with no reflection at its front, absorbs 23.1. With only the radiative loss of a perfect absorber with that gap, a film's efficiency would be 26.8%."]}, "run_times": {"this_property": ["HSE06 single point with band energies (6 atoms, 72 k-points, bands at 1 k-point): 13 s on 16 vCPUs (Intel Xeon).", "r²SCAN+rVV10 single point with independent-particle optics (6 atoms, 96 k-points, 48-point k-mesh for the optics, 65 bands, k·p interpolation between the k-points): 51 s on 4 vCPUs (Intel Xeon).", "r²SCAN+rVV10 single point with independent-particle optics (6 atoms, 96 k-points, 1 k-point for the optics, 11 empty bands): 24 s on 4 vCPUs (Intel Xeon).", "Together these used 8.5 vCPU-minutes."]}}